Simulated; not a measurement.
{"formula": "CaIn2CrF6", "space_group": "Pmmn", "property": "dielectric response", "method": {"name": "r²SCAN+U (U = 1 eV on Cr) finite displacements for the vibrations and the Born charges, by forces and Berry phases, and HSE06 perturbation theory for the electronic permittivity, at 0 K, in its magnetic order and averaged over that order's domains", "program": "dft", "known_error": "In our tests of this method on magnetic insulators in which HSE06 gave a value, most of them with a U, the electronic permittivity was typically 5% from the measured one (12 crystals, whose mean errors reached 10%), and the static one typically 7% (15, many measured at room temperature, whose mean errors reached 21%)."}, "notes": ["The indices and the reflectance, at normal incidence, hold well below the gap and above the vibrations, and the polarisability is by Clausius and Mossotti's relation. A single permittivity is a mean over directions, and the single index and the reflectance follow from the mean electronic permittivity. The principal indices are listed lowest first, and the birefringence is their spread.", "Tensors have x along a and y in the plane of a and b, and a Born tensor is that of the atom at its site's listed position, with a row for each direction of the field. An element's sites are numbered in the structure's order.", "The listed frequencies are harmonic, at Γ and transverse, with each degenerate set given once, and a negative one is imaginary. Stability away from Γ wasn't calculated.", "The remaining notes are on the crystal's structure and ground state.", "In our tests on five chlorides and bromides, the gap in r²SCAN with a U was up to 1.5 eV too narrow. We have tested no fluoride, whose gap may be several eV too narrow.", "r²SCAN+U can choose the wrong magnetic order, or give one to a crystal that really has none."], "caution": "Some of these results are doubtful; see the notes after them.", "values": {"static_permittivity": null, "electronic_permittivity": 3.14, "ionic_permittivity": null, "refractive_index": 1.77, "principal_refractive_indices": [1.752, 1.771, 1.789], "birefringence": 0.037, "reflectance_below_the_gap": 0.077, "electronic_polarisability_Å3_per_formula_unit": 16.6, "static_permittivity_tensor": null, "electronic_permittivity_tensor": [[3.2, 0, 0], [0, 3.07, 0], [0, 0, 3.14]], "born_charges_e": [{"site": "Ca", "mean": 2.68, "tensor": [[2.48, 0, 0], [0, 2.65, 0], [0, 0, 2.9]]}, {"site": "In", "mean": 1.87, "tensor": [[1.86, 0, 0], [0, 1.67, 0.01], [0, -0.03, 2.08]]}, {"site": "Cr", "mean": 2.21, "tensor": [[2.63, 0, 0], [0, 1.77, 0], [0, 0, 2.24]]}, {"site": "F1", "mean": -1.55, "tensor": [[-1.54, 0, 0], [0, -1.25, -0.12], [0, 0.04, -1.86]]}, {"site": "F2", "mean": -1.4, "tensor": [[-1.46, 0, -0.18], [0, -1.44, 0], [-0.19, 0, -1.31]]}, {"site": "F3", "mean": -1.37, "tensor": [[-1.42, 0, 0.25], [0, -1.2, 0], [0.25, 0, -1.48]]}], "infrared_active_frequencies_cm-1": [-42, 33, 34, 48, 74, 75, 88, 102, 152, 179, 184, 191, 201, 215, 250, 283, 293, 312, 319, 399, 465, 483, 518], "permittivity_that_each_adds": null, "other_optical_frequencies_cm-1": [-79, -72, -41, 19, 35, 48, 49, 49, 56, 66, 69, 77, 79, 86, 90, 104, 104, 143, 152, 163, 182, 188, 190, 194, 198, 247, 261, 282, 313, 341, 398, 467, 483, 515], "highest_polar_longitudinal_frequency_cm-1": 548}, "structure": {"origin_choice": 2, "cell": {"a": 5.843, "b": 9.351, "c": 6.121}, "sites": [["Ca", "2a", 0.25, 0.25, 0.2471], ["In", "4e", 0.25, 0.0211, 0.7175], ["Cr", "2b", 0.25, 0.75, 0.2397], ["F", "4e", 0.25, 0.0153, 0.3362], ["F", "4f", 0.5007, 0.25, 0.5365], ["F", "4f", 0.5104, 0.25, 0.9848]], "relaxed_in": "r²SCAN+U (U = 1 eV on Cr)", "starting_structure": "a calculated one from the Alexandria database"}, "ground_state": {"method": "r²SCAN+U", "program": "dft", "energy_above_hull_meV_per_atom": 123, "magnetic_order": "antiferromagnetic"}, "notes_on_the_results": {"notes": ["Those differ slightly, which adds to the error of any difference between the runs, and can by itself fail a check.", "Perturbation theory here doesn't take r²SCAN with spin, so the electronic permittivity is HSE06's, on the same structure. The field's k-mesh was a little too coarse. So HSE06's response is corrected by half of the change that PBEsol+U shows from that mesh to a converged one, since HSE06's electronic permittivity changed by about that share in our tests. Uncorrected, the mean electronic permittivity is 3.12.", "The static permittivity is too unsure to count as a result. A vibration at Γ is imaginary, at 79i cm⁻¹, so in r²SCAN+U the crystal would distort, unless zero-point motion or heat holds it. The ions' response holds only at a minimum. Moving the atoms along the vibration at 79i cm⁻¹ would lower the space group to P2/c. From the electrons and the real vibrations alone, the static permittivity would be 28.3 along a, 59.9 along b and 11.2 along c, with a mean of 33.1. That leaves out a polar vibration that came out imaginary or at zero, so a real crystal's value may be far higher for a field along that vibration's dipole.", "The lowest optical vibration's kinetic energy is 82% F and 18% In, and the highest one's 91% F.", "By site, the lowest vibration's kinetic energy is 72% F1 and 18% In.", "The structure's symmetry forbids piezoelectricity.", "For comparison, the crystal was relaxed again and calculated wholly in PBEsol, with a U of 2.8 eV on Cr. Its volume there is 1.3% smaller. Its gap on the k-mesh is then 2.07 eV. That gives a mean electronic permittivity of 3.51 and no firm static one, with the lowest vibration at 70i cm⁻¹. That relaxation, and any run in PBEsol with phonons or Berry phases, count in this record's times, but not in its values."]}, "run_times": {"this_property": ["r²SCAN+U finite-difference Γ-point phonons with their ground state (40 atoms, 32 k-points, spin-polarised): 34 min on 16 vCPUs (Intel Xeon).", "r²SCAN+U single point with Berry-phase polarisation, 37 runs (40 atoms, 48 k-points, spin-polarised): 35 s to 3.5 min each on 16 vCPUs, summing to 75 min.", "HSE06 single point (40 atoms, 8 k-points, spin-polarised): 17 min on 16 vCPUs (Intel Xeon).", "HSE06 DFPT permittivity and Born charges with their ground state (40 atoms, 8 k-points, spin-polarised): 68 min on 32 vCPUs (Intel Xeon).", "PBEsol+U single point, 3 runs (40 atoms, spin-polarised): from 18 s (16 k-points) to 35 s (60 k-points) on 16 vCPUs (Intel Xeon), summing to 76 s.", "PBEsol+U search for the lowest filling of the orbitals (40 atoms, 4 k-points, spin-polarised, light settings): 29 s on 4 vCPUs (Intel Xeon).", "PBEsol+U single point with band energies, 5 runs (40 atoms, 60 k-points, spin-polarised): from 38 s (bands at 10 k-points) to 4.0 min (bands at 53 k-points) on 16 vCPUs (Intel Xeon), summing to 8.8 min.", "PBEsol+U DFPT permittivity and Born charges with their ground state (40 atoms, 8 k-points, spin-polarised): 8.9 min on 16 vCPUs (Intel Xeon).", "PBEsol+U DFPT permittivity and Born charges with their ground state (40 atoms, 32 k-points, further k-points of its own for the field's response, spin-polarised): 5.5 min on 16 vCPUs (Intel Xeon).", "PBEsol+U relaxation, 2 runs (40 atoms, spin-polarised): 23 s (60 k-points, 2 steps) and 24 s (16 k-points, 6 steps) on 16 vCPUs.", "PBEsol+U DFPT Γ-point phonons, permittivity and Born charges with their ground state (40 atoms, 32 k-points, further k-points of its own for the field's response, spin-polarised): 43 min on 16 vCPUs (Intel Xeon).", "Together these used 88 vCPU-hours."]}}